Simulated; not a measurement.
{"formula": "TlTbTe2", "space_group": "R-3m", "property": "refractive index and optical absorption", "method": {"name": "r²SCAN+rVV10 by independent particles, moved to HSE06's gap, without excitons, local fields, phonons or spin–orbit coupling", "program": "our DFT code"}, "notes": ["If p, d or f levels of Tl and Te form a band edge, spin–orbit coupling mixes them, which can brighten a weak or forbidden transition, though not one that parity forbids. The 4f electrons of Tb are held in the core, so every transition from or to them is missing, and the real crystal can absorb light below these onsets.", "The onsets share the error of HSE06's gap. In our tests on six semiconductors with 4f electrons in the core, HSE06's gap was narrower than the measured one, mostly an edge of absorption, by 0.35 eV on average and by up to 0.6.", "Coordinates of k are in the reciprocal axes of the conventional cell.", "The remaining notes are on the crystal's structure and ground state.", "Tb is calculated as trivalent, with its 4f electrons held in the core, so their moment and levels are left out. Its PAW file is pslibrary's, regenerated with an added f projector that was set by agreement with VASP.", "Without spin–orbit coupling, a narrow gap in r²SCAN+rVV10 of a compound of Sb, Te, Hg or Tl can be too wide as well as too narrow.", "With spin–orbit coupling a gap in r²SCAN+rVV10 is usually too narrow, so it needn't be nearer the real one than the gap without.", "The ground state's values with spin–orbit coupling are our DFT code's without it, plus the changes that VASP finds in r²SCAN, since our DFT code can't add it with our PAW files that hold 4f electrons in the core."], "caution": "Some of these results are doubtful; see the notes after them.", "values": {"refractive_index_at_long_wavelengths": 2.98, "electronic_permittivity": 8.89, "refractive_index_at_589_nm": 3.44, "refractive_index_at_589_nm_by_polarisation": {"across c": 3.41, "along c": 3.48}, "birefringence_at_long_wavelengths": 0.065, "birefringence_at_589_nm": 0.062, "abbe_number": null, "onset_of_direct_absorption_at_1_per_μm_eV": 2.41, "onset_above_band_gap_eV": 1.47, "onset_of_direct_absorption_at_10_per_μm_eV": 2.92, "direct_absorption_at_589_nm_per_μm": 0.029, "efficiency_of_an_ideal_solar_cell_0.5_μm_thick_by_direct_absorption_percent": 4.4}, "structure": {"cell": {"a": 4.416, "c": 24.267}, "sites": [["Tl", "3a", 0, 0, 0], ["Tb", "3b", 0, 0, 0.5], ["Te", "6c", 0, 0, 0.2388]], "relaxed_in": "r²SCAN+rVV10", "starting_structure": "a calculated one from the Materials Project"}, "ground_state": {"method": "r²SCAN+rVV10", "program": "our DFT code", "energy_above_hull_meV_per_atom": 0, "magnetic_order_without_4f_moments": "none"}, "notes_on_the_results": {"notes": ["Every transition is moved up by 0.33 eV, which makes the least direct gap 1.89 eV, as in HSE06. The band gap in HSE06 is 0.94 eV, and without phonons nothing is absorbed between the two.", "The transition across r²SCAN+rVV10's least direct gap, at the zone-boundary point k = (0, 0, 1.5), is forbidden or nearly so: its Kane energy 2|p|²/m is under 0.01 eV. The first transition at that point whose mean Kane energy is 1 eV or more lies 1.00 eV higher.", "Direct absorption that is under 1 per μm, but can still matter in a thick piece, begins at the least direct gap of 1.89 eV.", "The polarisations' onsets lie close together: their spread, from where one reaches 1 per μm to where all do, is 0.03 eV.", "Up to 9 eV, the mean ε₂, smoothed, has peaks of 15 at 3.2 eV, 20 at 4.3 eV and 3.2 at 7.7 eV.", "Light of 589 nm lies above the direct gap, so the index there is the real part of a complex one, which we haven't tested and which can change fast with the wavelength. The mean index rises by 0.5410 from 656 to 486 nm, for an Abbe number of 4.5, which doesn't count, since the crystal absorbs at or near those wavelengths.", "Sunlight (AM1.5G) offers 51.5 mA/cm² above the band gap of 0.94 eV, of which a film 500 nm thick on a mirror, with no reflection at its front, absorbs 8.0 by direct transitions. With only the radiative loss of a perfect absorber with that gap, a film's efficiency would be 4.4%. With so indirect a gap a real film also absorbs with a phonon's help, as silicon does, and could be far more efficient.", "Spin–orbit coupling, which is left out, narrows the least direct gap by an estimated 0.19 eV, and may move the onsets by as much. The absorption at 589 nm could then be much stronger.", "The remaining notes are on the crystal's structure and ground state.", "The ground state's band edges weren't searched for again with spin–orbit coupling, so its gap with that may be too wide."], "on_the_method": {"known_error": "We have no test with 4f electrons held in the core, and in our tests on 54 other crystals with direct gaps over 1.2 eV, it missed the refractive index measured below the gap by 3% on average."}}, "run_times": {"this_property": ["Our DFT code, HSE06 single point with band energies (4 atoms, 108 k-points, bands at 3 k-points): 31 s on 16 vCPUs (AMD EPYC).", "Our DFT code, r²SCAN+rVV10 single point with independent-particle optics, 2 runs (4 atoms, 256 k-points): 21 s (1 k-point for the optics, 14 empty bands) and 4.1 min (30 empty bands) on 4 vCPUs (Intel Xeon).", "Together these used 26 vCPU-minutes."]}}